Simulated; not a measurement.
{"formula": "Sc2ZrRu3Ge3", "space_group": "Amm2", "property": "magnetic ground state among collinear orders", "method": {"name": "r²SCAN", "program": "dft", "known_error": "On metals with no moment on V to Ni or in an f shell in our tests, it told rightly whether a magnet has a net moment or is an antiferromagnet in 4 of 7, gave moments to 7 of 18 that have no magnetic order, and made weak magnets' moments several times too large. Its competing phases and elements may have used one too. Put on one zero, their energies agreed within 0.13 meV per atom in nine of ten, but about one magnetic run in fifty ended in another state."}, "notes": ["The moments are spins alone, and a site's is that within a sphere whose radius is about 0.4 of its atom's shortest bond.", "A label such as Ru1 counts that element's sites, in the structure's order.", "The polarisation is averaged over about 0.1 eV."], "caution": "Some of these results are doubtful; see the notes after them.", "structure": {"cell": {"a": 3.562, "b": 11.923, "c": 6.901}, "sites": [["Sc", "4d", 0, 0.2029, 0], ["Zr", "2a", 0, 0, 0.3898], ["Ru", "2b", 0.5, 0, 0.0469], ["Ru", "4e", 0.5, 0.123, 0.6694], ["Ge", "2a", 0, 0, 0.7988], ["Ge", "4e", 0.5, 0.1692, 0.2952]], "relaxed_in": "r²SCAN", "starting_structure": "a calculated one from the Open Quantum Materials Database"}, "values": {"magnetic_order": "ferrimagnetic", "kind_of_order_is_decided_in_this_method": false, "net_moment_μB_per_formula_unit": 0.01, "magnetisation_T": 0.001, "site_moments_μB": {"Ru1": 0.22, "Ru2": -0.12}, "spin_polarisation_at_fermi_level_percent": 4, "list_of_orders": [{"order": "parallel spins (0.1 μB on Ru)", "energy_meV_per_magnetic_atom": -1.8}, {"order": "parallel spins", "energy_meV_per_magnetic_atom": 0}, {"order": "spins opposed in 2/3 of the Ru1–Ru1 pairs at 6.89 Å", "energy_meV_per_magnetic_atom": 0.0}, {"order": "no moments", "energy_meV_per_magnetic_atom": 0.9}]}, "ground_state": {"method": "r²SCAN", "program": "dft", "energy_above_hull_meV_per_atom": 3}, "notes_on_the_results": {"notes": ["By their coarse meshes of k-points, the list's energies can be several meV off.", "The magnetic order is undecided, since the lowest states are too close to rank with confidence. One of them has a net moment of 0.4 μB per formula unit, and the values are for another. Spins are parallel out to 2.93 Å, and opposed in all of the Ru1–Ru2 pairs at 2.99 Å and in none of the Ru1–Ru1 pairs at 3.56 Å. DFT often gives a metal weak moments that the real one lacks, so this one's may not be real.", "This is the lowest state found from seven collinear starts. The list's distances and energies, per Ru, are from rougher runs with fewer k-points, on the structure relaxed from parallel spins. With the two compared states relaxed and with the full k-points, the best other state whose large spins aren't parallel lies 0.1 meV per Ru higher."]}}